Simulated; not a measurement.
{"formula": "LiCaP3O9", "space_group": "P-1", "property": "vacancy", "of": {"defect": "P vacancy", "site": ["P", "2i", 0.2821, 0.8443, 0.4482], "charge": 0}, "method": {"name": "r²SCAN supercell, relaxed in a fixed cell", "program": "dft", "known_error": "In 25 pure metals the vacancy's energy was 0.3 eV from the measured one on average and up to 1.1 eV off, and five vacancies other than O's in compounds with a gap were 0.2 to 1.1 eV too low; no alloy or metallic compound was checked, and of magnetic compounds only two oxides, whose O vacancies were 0.3 and 0.9 eV too high."}, "notes": ["It is in a supercell of 112 atoms that repeats every 11.4 Å.", "In the compound the chemical potential of P is at most its element's, and wherever it is lower, the vacancy costs less by as much.", "Only the neutral defect was calculated, though in a crystal with a gap a charged one may cost less.", "An element's sites are numbered in the order in which the structure lists them.", "The remaining notes are on the crystal's structure and ground state.", "The gap in r²SCAN is typically 20 to 30% too narrow, by our tests."], "caution": "Some of these results are doubtful; see the notes after them.", "values": {"formation_energy_with_its_atom_put_in_its_element_eV": 10.46, "the_same_with_no_atom_moved_eV": 15.86, "element_as": "black P (space group Cmce; measured enthalpies usually start from red P or else from white P, which lies higher)", "change_of_net_moment_muB": 3.0}, "structure": {"cell": {"a": 6.671, "b": 6.943, "c": 7.354, "alpha": 83.59, "beta": 81.11, "gamma": 81.9}, "sites": [["Li", "2i", 0.0332, 0.1662, 0.1743], ["Ca", "2i", 0.4831, 0.776, 0.8577], ["P", "2i", 0.0998, 0.6139, 0.212], ["P", "2i", 0.2821, 0.8443, 0.4482], ["P", "2i", 0.3495, 0.2924, 0.7705], ["O", "2i", 0.1382, 0.7602, 0.0498], ["O", "2i", 0.1376, 0.3628, 0.7031], ["O", "2i", 0.1652, 0.4028, 0.1917], ["O", "2i", 0.1829, 0.6691, 0.39], ["O", "2i", 0.2248, 0.8535, 0.6513], ["O", "2i", 0.2527, 0.022, 0.3174], ["O", "2i", 0.344, 0.1149, 0.9065], ["O", "2i", 0.4382, 0.4532, 0.8353], ["O", "2i", 0.4769, 0.2378, 0.5752]], "relaxed_in": "r²SCAN", "starting_structure": "a measured one from the Crystallography Open Database"}, "ground_state": {"method": "r²SCAN", "program": "dft", "energy_above_hull_meV_per_atom": 0, "magnetic_order": "none"}, "notes_on_the_results": {"notes": ["Those differ slightly, which adds to the error of any difference between the runs, and can by itself fail a check.", "Of the sites that DFT relaxed, the cheapest is P2.", "Relaxing moves the nearest atoms: 4 O by between 0.14 Å inwards and 0.28 Å outwards. That counts only the distance from the site, and the whole move is up to 1.31 Å. The distances that shorten by 0.4 Å or more, to under 3.6 Å, are 1 O–O from 2.59 to 1.20 Å, 1 Ca–O from 3.16 to 2.36 Å, 1 Li–O from 2.64 to 2.00 Å, 1 Li–O from 3.02 to 2.11 Å, 1 Li–Li from 3.75 to 3.19 Å, 1 Li–P from 3.47 to 3.05 Å and 16 more, which may include new bonds. One further Li atom moves by 0.9 Å.", "The crystal's gap in r²SCAN is 6.56 eV, and the vacancy leaves 4.0 electrons in it, about 0.5 eV above the valence band, and 1.0 empty states in it, about 2.1 eV above the valence band, and 2.0 empty states in it, about 2.9 eV above the valence band. Further filled levels lie up to about 0.3 eV above the valence band.", "A learned potential (PET-OMat) gave DFT its first guesses. It also pushed the atoms around this vacancy to look for other minima, and the lowest that it reached in that way led DFT to a higher form. 20 further starting structures for DFT, on two of the sites, had a new bond or two between the vacancy's anions, or one anion moved into the empty site. One of the second kind gave the lowest form. Such a starting structure might lower another site too. Also relaxed: P2 from its first guess, 0.15 eV higher (its largest move is O's 1.35 Å, its shortest new contact is O–O at 1.21 Å and its highest filled level lies about 0.8 eV above the valence band); P2 from a pushed guess, 0.25 eV higher (its largest move is O's 1.65 Å, its shortest new contact is O–O at 1.21 Å and its highest filled level lies about 0.8 eV above the valence band); P1 from a pushed guess, 0.54 eV higher (its largest move is O's 1.76 Å, its shortest new contact is O–O at 1.20 Å and its highest filled level lies about 0.8 eV above the valence band); P1 from its first guess, 0.60 eV higher; P1 from a starting structure with bonded anions, 0.73 eV higher; P1 from the undistorted crystal, 0.85 eV higher; P2 from a starting structure with bonded anions, 0.87 eV higher; P1 from a starting structure with bonded anions, 0.93 eV higher; P2 from a starting structure with bonded anions, 1.89 eV higher; P2 from a starting structure with bonded anions, 1.92 eV higher; P1 from a starting structure with bonded anions, 2.08 eV higher; P2 from a starting structure with an anion in the empty site, 2.15 eV higher; and 5 more. A further site was relaxed only with that potential, which puts P3 higher, though it can misrank them."]}, "run_times": {"this_property": ["The learned potential PET-OMat, relaxations of a supercell with a vacancy (111 atoms, 3 defect positions): 7.4 min on 16 vCPUs (AMD EPYC).", "r²SCAN relaxation in a fixed cell, 53 runs (8 k-points): from 41 s (112 atoms, 8 steps) to 5.1 min (111 atoms, spin-polarised, 14 steps) on 16 vCPUs, summing to 2.1 h.", "r²SCAN single point, 58 runs: from 7 s (28 atoms, 32 k-points) to 3.5 min (111 atoms, 8 k-points, spin-polarised) on 16 vCPUs, summing to 66 min.", "r²SCAN single point, 2 runs (111 atoms, 8 k-points, spin-polarised): 4.7 to 5.7 min each on 16 vCPUs.", "Together these used 56 vCPU-hours.", "Its runs, timed or not, include those on the perfect crystal, but not any shared ones behind its element's energy."]}}